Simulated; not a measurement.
{"formula": "Ta5W3", "space_group": "Cmmm", "property": "electric field gradients and quadrupole couplings", "method": {"name": "r²SCAN", "program": "dft", "known_error": "In our tests on 74 crystals, 83 quadrupole couplings of various elements lay typically 10% from the measured ones, and within 25% four times in five, though small ones can be far off."}, "notes": ["The gradients are for atoms at rest. Vzz is the tensor's principal value of largest size. A coupling is the size of eQVzz/h, for the isotope's tabulated quadrupole moment Q (Stone, IAEA, INDC(NDS)-0833, 2021). A site's number counts its element's sites in the structure's order.", "Spin–orbit coupling is left out, which can move the gradients at and beside Ta and W. In our tests it moved some heavy elements' by next to nothing, and Bi's in Bi₂Se₃ by over half.", "We haven't compared a gradient at W1 and W2 with measurement, so the known error doesn't cover it."], "caution": "Some of these results are doubtful; see the notes after them.", "values": {"sites": {"Ta1": {"Vzz_1e21_V_per_m2": -2.12, "asymmetry": 0.23, "Vzz_axis": "along b", "isotope": "181Ta", "quadrupole_coupling_size_MHz": 162, "highest_NQR_line_MHz": 34.6}, "Ta2": {"Vzz_1e21_V_per_m2": 6.72, "asymmetry": 0.24, "Vzz_axis": "towards a neighbouring Ta", "isotope": "181Ta", "quadrupole_coupling_size_MHz": 515, "highest_NQR_line_MHz": 110}, "Ta3": {"Vzz_1e21_V_per_m2": -3.93, "asymmetry": 0.79, "Vzz_axis": "along b", "isotope": "181Ta", "quadrupole_coupling_size_MHz": 301, "highest_NQR_line_MHz": 60.3}, "W1": {"Vzz_1e21_V_per_m2": 3.01, "asymmetry": 0.99}, "W2": {"Vzz_1e21_V_per_m2": 0.95, "asymmetry": 0.61}}}, "structure": {"cell": {"a": 6.493, "b": 9.155, "c": 4.596}, "sites": [["Ta", "2a", 0, 0, 0], ["Ta", "4e", 0.25, 0.25, 0], ["Ta", "4h", 0.2545, 0, 0.5], ["W", "2b", 0.5, 0, 0], ["W", "4j", 0, 0.2479, 0.5]], "relaxed_in": "r²SCAN", "starting_structure": "a calculated one from the Alexandria database"}, "ground_state": {"method": "r²SCAN", "program": "dft", "energy_above_hull_meV_per_atom": 20, "magnetic_order": "none"}, "notes_on_the_results": {"notes": ["At Ta1, a coarser mesh of k-points changes the gradient by 12%.", "At Ta3, a coarser mesh of k-points changes the gradient by 6%.", "By Löwdin's projections, Ta1's d orbitals hold 4.15 electrons, and dxy + dx²−y² − (dxz + dyz)/2 − dz² is −0.02, with z along the axis of Vzz; Ta2's d orbitals hold 4.11 electrons, and dxy + dx²−y² − (dxz + dyz)/2 − dz² is −0.05, with z along the axis of Vzz; Ta3's d orbitals hold 4.11 electrons, and dxy + dx²−y² − (dxz + dyz)/2 − dz² is +0.01, with z along the axis of Vzz. These counts move charge from anions to cations, so they compare only between sites with like neighbours, and to about 0.03 electron. A positive imbalance makes Vzz more positive, but uneven p orbitals, which aren't counted, often outweigh it.", "At W1 and W2, a coarser mesh of k-points may change the gradient by up to a quarter, or by 0.04 × 10²¹ V/m² where it is small.", "Where the asymmetry is near 1, Vzz's sign and axis say little.", "The remaining notes are on the crystal's structure and ground state.", "Another structure of this formula, one from OQMD in space group P4/mmm, lies 18 meV per atom below the crystal."]}, "run_times": {"this_property": ["r²SCAN single point with electric field gradients, 2 runs (8 atoms): 11 s (1,408 k-points) and 17 s (2,808 k-points) on 16 vCPUs (AMD EPYC).", "r²SCAN single point (8 atoms, 672 k-points): 33 s on 4 vCPUs (Intel Xeon).", "Together these used 9.7 vCPU-minutes."]}}